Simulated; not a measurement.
{"formula": "CaYAl3O7", "space_group": "P2_1", "property": "Pockels effect", "method": {"name": "r²SCAN perturbation theory for χ⁽²⁾, the Raman tensors, the Born charges and the vibrations at Γ, in a clamped cell at 0 K and at low optical frequency", "program": "The DFT code, with our own scripts for combining those by Veithen, Gonze and Ghosez's formula", "known_error": "In our tests on ten bulk crystals with gaps over 1.5 eV in r²SCAN, a main entry was typically 16% from the measured one and 0.6 to 1.3 times it, but three or four times off against films of AlN and GaN, and other entries were rougher."}, "notes": ["r is in Voigt's notation, with x, y and z along a, b and c. Symmetry gives the entries that aren't listed, and all change sign in the inverted crystal.", "Each largest value is over all polarisations of the light and directions of the field. The field's sense, which isn't given, is the one that makes r positive, and its parts' signs follow that.", "A field E changes the refractive index n by −n³rE/2.", "A direction in square brackets is a lattice vector's.", "The electrons' and the ions' parts are given for the six largest entries only.", "The remaining notes are on the crystal's structure and ground state.", "The gap in r²SCAN is typically 20 to 30% too narrow, by our tests."], "caution": "The crystal's structure or ground state is in some doubt; see the notes after the results.", "structure": {"cell": {"a": 5.044, "b": 7.675, "c": 7.693, "beta": 90.68}, "sites": [["Ca", "2a", 0.0224, 0, 0.0817], ["Y", "2a", 0.0063, 0.6798, 0.4053], ["Al", "2a", 0.4621, 0.1967, 0.8902], ["Al", "2a", 0.4545, 0.4851, 0.6027], ["Al", "2a", 0.5007, 0.8398, 0.7414], ["O", "2a", 0.2028, 0.9839, 0.4044], ["O", "2a", 0.1964, 0.6991, 0.1276], ["O", "2a", 0.2769, 0.4216, 0.4126], ["O", "2a", 0.2976, 0.0064, 0.8197], ["O", "2a", 0.3068, 0.3491, 0.7543], ["O", "2a", 0.3019, 0.6874, 0.6325], ["O", "2a", 0.3246, 0.2351, 0.093]], "relaxed_in": "r²SCAN", "starting_structure": "a calculated one from the Materials Project"}, "values": {"largest_r_pm_per_V": 1.0, "largest_n3r_pm_per_V": 5.4, "largest_n3r_over_the_permittivity_along_the_field_pm_per_V": 0.39, "of_the_largest_r": {"light_polarised": "along [101]", "field": "along b", "electrons_part_pm_per_V": 0.1, "ions_part_pm_per_V": 0.89, "clamped_permittivity_along_the_field": 13.9, "vibrations_that_give_most": [{"frequency_cm-1": 163, "part_pm_per_V": 0.4, "kinetic_energy": "36% on Ca, 30% on O, 23% on Al and 10% on Y"}, {"frequency_cm-1": 251, "part_pm_per_V": 0.21, "kinetic_energy": "49% on O, 36% on Ca and 11% on Al"}]}, "r_pm_per_V": {"r63": -0.76, "r32": -0.66, "r52": -0.56, "r22": -0.36, "r41": -0.19, "r43": 0.15, "r12": -0.06, "r61": 0.03}, "electrons_parts_pm_per_V": {"r63": -0.12, "r32": 0.01, "r52": -0.12, "r22": -0.12, "r41": -0.12, "r43": 0.01}, "ions_parts_pm_per_V": {"r63": -0.64, "r32": -0.67, "r52": -0.44, "r22": -0.25, "r41": -0.07, "r43": 0.15}, "refractive_indices_for_light_polarised": {"at θ = 83° from z and φ = 180° from x": 1.745, "along b": 1.756, "at θ = 7° from z and φ = 0° from x": 1.757}}, "ground_state": {"method": "r²SCAN", "program": "dft", "energy_above_hull_meV_per_atom": 30, "magnetic_order": "none"}, "notes_on_the_results": {"notes": ["The electrons' response keeps r²SCAN's own gap, which is about 5.0 eV on its k-mesh, though a mesh can miss the band edges. The cell is clamped, as above its acoustic resonances, so the part that a piezoelectric strain adds is left out.", "The product n³r is largest for about the same light and field as r.", "The ratio of n³r to the clamped permittivity along the field is largest for about the same light and field as r.", "The remaining notes are on the crystal's structure and ground state.", "Learned potentials relaxed some other structures of this formula and put them higher, and DFT didn't calculate them, so one may still be lower."]}, "run_times": {"this_property": ["r²SCAN DFPT Raman tensors and χ⁽²⁾ with their ground state (24 atoms, 12 k-points, 36-point k-mesh for the density and further k-points of its own for the field's response): 71 s on 16 vCPUs (AMD EPYC).", "r²SCAN DFPT Γ-point phonons, permittivity and Born charges with their ground state (24 atoms, 45 k-points, further k-points of its own for the field's response): 67 s on 16 vCPUs (AMD EPYC).", "Together these used 37 vCPU-minutes."]}}